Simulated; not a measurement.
{"material": "amorphous B₆₂N₂₄H₁₄ at 2.915 g/cm³", "family": "covalent amorphous films", "design": {"base": "B", "second": "H", "second_percent": 14, "third": "N", "third_percent": 24, "fourth": null, "fourth_percent": 0, "packing": 104}, "nominal_atomic_percent": {"B": 62.0, "H": 14.0, "N": 24.0}, "method": "One cell of this glass, which learned potentials quenched from the melt and DFT then relaxed. One cell's values scatter about the glass's. Springs hindered gas molecules from forming while it was hot, and where there is Si they also hinder any O from bonding to C or H. The density is an input. So fast a quench leaves far more dangling bonds than a real film has, and the composition may really crystallise or unmix. VASP then calculated the cells in r²SCAN+rVV10 at one k-point, without spin. A cell counts as relaxed if no force is over 0.15 eV/Å. A learned potential proposes how the ions follow a strain or a field, and directions in which it slides are pinned. That can leave one cell's modulus a fifth too high. The moduli are Voigt's averages, an upper bound. Neighbours are counted within 0.4 Å of the sum of their covalent radii but not across four-membered rings, and their means are over the atoms other than hydrogen. The mean bond length averages each kind of bond's median, and leaves out bonds to hydrogen. The formation energy is from the elements' crystals and molecules, whose runs had their own cutoff and k-meshes, with no correction. The electrons' responses are plain r²SCAN's. The spectrum is of independent electrons on a finer mesh, with the empty bands raised by HSE06's shift. The index is at 633 nm, from ε∞ in a finite field, with that spectrum's dispersion. A defect's absorption can pull a cell's index below √ε∞.", "check_against_measurements": {"summary": "Against measurements on deposited films, at their measured densities, this method's mean error, and its root-mean-square error in a change, were: Young's modulus 15% high and 31% (9 cases, and 4 with no value); index 31% high and 76% (10 cases, and 7 with no value); dielectric constant κ 4% low and 23% (13 cases, and 1 with no value). Over amorphous materials of all sorts, they were 1% high and 2% for 50 bond lengths, and 1% high and 13% for 53 coordination numbers. The index did no better than predicting no change. No formation energy or thermal conductivity was compared.", "properties": {"Young's modulus": {"bar": "missed, with an error in a change of 31%, against a bar of 22% and 143% for predicting no change", "least_change_taken_as_resolved": "37%"}, "dielectric constant κ": {"bar": "missed, with an error in a change of 23%, against a bar of 15% and 40% for predicting no change", "least_change_taken_as_resolved": "27%"}, "mean bond length": {"bar": "missed, with an error in a change of 2.7% among films, against a bar of 2% and 22% for predicting no change", "least_change_taken_as_resolved": "4%"}, "mean coordination number": {"bar": "missed, with an error in a change of 13% (15% among films), against a bar of 10% and 69% for predicting no change", "least_change_taken_as_resolved": "17%"}}, "failed": {"refractive index": "an error in a change of 76%, against a bar of 3.5% and 18% for predicting no change"}}, "atoms_in_the_cell": {"B": 67, "H": 15, "N": 26}, "density_g_per_cm3": 2.915, "youngs_modulus_gpa": 517.178, "mean_coordination": 4.882, "mean_bond_length_angstrom": 1.651, "formation_energy_ev_per_atom": -0.184, "pressure_gpa": 28.204, "bulk_modulus_gpa": 323.191, "shear_modulus_gpa": 209.673, "failures": [], "structure_from_the_learned_potential": {"cubic_cell_side_angstrom": 8.567, "positions_angstrom": {"B": [[4.934, 5.775, 6.362], [1.574, 6.758, 3.101], [2.834, 5.768, 2.437], [5.794, 3.557, 6.775], [1.68, 2.22, 8.515], [2.644, 1.301, 4.368], [6.46, 0.494, 3.508], [6.192, 7.248, 3.02], [4.613, 1.884, 0.987], [0.835, 4.38, 7.923], [0.57, 0.649, 3.947], [6.968, 7.43, 5.555], [1.522, 7.824, 0.007], [3.061, 8.069, 0.667], [2.707, 6.528, 0.022], [5.729, 1.878, 7.174], [1.785, 3.208, 6.978], [4.324, 0.251, 1.652], [3.267, 6.468, 6.915], [7.659, 0.318, 7.637], [4.952, 4.802, 4.913], [7.339, 2.814, 7.322], [0.274, 4.22, 3.105], [3.633, 3.0, 2.048], [0.009, 5.846, 2.537], [1.602, 6.714, 7.29], [2.348, 8.117, 2.19], [4.475, 6.323, 2.85], [8.526, 2.852, 0.982], [2.938, 3.666, 5.752], [8.305, 5.518, 6.058], [1.595, 0.341, 5.313], [1.785, 1.089, 2.742], [6.482, 1.442, 0.933], [3.775, 4.441, 2.939], [7.126, 2.366, 3.102], [0.658, 3.407, 5.635], [0.748, 0.847, 8.514], [2.46, 4.693, 4.125], [7.377, 1.402, 5.448], [3.675, 4.419, 1.006], [3.262, 7.24, 3.476], [4.261, 1.961, 7.915], [3.213, 2.805, 0.486], [3.851, 8.196, 6.6], [4.49, 1.67, 2.622], [1.935, 2.481, 1.749], [2.292, 6.382, 4.6], [1.222, 4.774, 0.885], [2.355, 0.664, 8.259], [5.106, 2.309, 4.844], [2.178, 7.423, 5.889], [7.457, 4.867, 0.455], [6.114, 8.564, 1.878], [0.793, 7.372, 4.579], [5.072, 5.061, 0.419], [3.284, 8.362, 4.878], [6.431, 4.832, 2.798], [0.729, 8.161, 2.694], [3.16, 2.213, 6.549], [3.379, 0.412, 3.192], [5.098, 8.549, 5.462], [3.359, 5.298, 5.58], [4.123, 7.242, 8.15], [6.415, 6.739, 7.901], [0.171, 6.743, 8.525], [5.21, 7.269, 1.618]], "H": [[7.551, 6.169, 4.078], [1.32, 1.002, 6.23], [0.484, 4.669, 5.59], [7.247, 3.896, 4.472], [6.998, 5.521, 8.059], [0.232, 0.931, 7.452], [7.171, 7.938, 0.76], [0.071, 8.432, 6.067], [0.17, 0.649, 0.93], [6.109, 3.52, 1.222], [4.165, 4.204, 7.448], [8.319, 8.17, 2.058], [1.612, 2.837, 3.779], [7.287, 4.933, 6.201], [2.131, 4.312, 7.399]], "N": [[0.028, 5.726, 1.055], [5.532, 3.612, 5.378], [6.819, 1.427, 8.043], [8.076, 3.669, 8.325], [5.089, 4.651, 7.457], [7.159, 6.146, 3.008], [7.458, 2.195, 1.683], [6.254, 4.537, 1.271], [3.339, 0.914, 7.204], [5.276, 6.603, 0.272], [0.902, 3.634, 1.835], [5.758, 1.308, 5.785], [6.055, 6.733, 6.514], [8.064, 2.569, 6.032], [7.517, 7.596, 8.364], [7.745, 1.221, 3.999], [1.248, 3.708, 4.182], [7.657, 0.089, 6.181], [6.016, 7.921, 4.43], [5.076, 5.047, 3.47], [7.383, 3.795, 3.464], [0.497, 5.76, 7.307], [2.535, 5.435, 1.022], [5.641, 1.847, 3.494], [8.184, 6.653, 5.119], [3.481, 2.382, 5.072]]}}, "structure_relaxed_by_dft": {"cubic_cell_side_angstrom": 8.567, "positions_angstrom": {"B": [[4.863, 5.781, 6.398], [1.576, 6.594, 3.195], [2.863, 5.828, 2.378], [5.685, 3.512, 6.816], [1.569, 2.225, 8.522], [2.604, 1.266, 4.358], [6.459, 0.524, 3.531], [6.159, 7.285, 3.02], [4.282, 1.809, 0.967], [0.848, 4.378, 7.918], [0.584, 0.625, 3.966], [6.981, 7.424, 5.531], [1.586, 7.794, 0.142], [3.195, 8.093, 0.672], [2.776, 6.514, 8.548], [5.757, 1.857, 7.251], [1.761, 3.216, 6.978], [4.414, 0.272, 1.628], [3.269, 6.415, 6.884], [7.701, 0.281, 7.593], [4.944, 4.768, 4.879], [7.371, 2.797, 7.35], [0.264, 4.284, 3.112], [3.584, 2.97, 2.051], [8.541, 5.933, 2.536], [1.647, 6.688, 7.323], [2.296, 8.059, 2.139], [4.487, 6.325, 2.849], [0.025, 2.879, 0.94], [2.764, 3.602, 5.676], [8.312, 5.541, 6.081], [1.563, 0.392, 5.362], [1.773, 1.059, 2.724], [6.838, 1.224, 0.978], [3.784, 4.438, 2.926], [7.161, 2.377, 3.11], [0.644, 3.463, 5.651], [0.774, 0.744, 8.467], [2.466, 4.837, 4.05], [7.384, 1.422, 5.455], [3.644, 4.407, 1.003], [3.286, 7.262, 3.459], [4.255, 2.013, 7.884], [3.126, 2.843, 0.448], [3.829, 8.238, 6.59], [4.501, 1.65, 2.618], [1.832, 2.504, 1.734], [2.361, 6.527, 4.672], [1.216, 4.8, 0.882], [2.4, 0.686, 8.329], [5.095, 2.302, 4.867], [2.114, 7.51, 5.992], [7.449, 4.882, 0.449], [6.147, 0.015, 1.888], [0.786, 7.375, 4.611], [5.057, 5.058, 0.423], [3.193, 8.273, 4.927], [6.43, 4.85, 2.786], [0.713, 8.066, 2.739], [3.147, 2.233, 6.612], [3.369, 0.371, 3.158], [5.18, 8.503, 5.56], [3.331, 5.256, 5.556], [4.185, 7.209, 8.044], [6.454, 6.678, 7.865], [0.197, 6.764, 8.549], [5.217, 7.284, 1.571]], "H": [[7.469, 6.149, 4.061], [1.297, 1.143, 6.212], [0.531, 4.731, 5.573], [7.221, 3.917, 4.471], [7.008, 5.495, 7.987], [0.338, 0.805, 7.368], [7.208, 7.861, 0.702], [0.066, 8.446, 5.991], [0.131, 0.601, 0.859], [6.197, 3.516, 1.246], [4.099, 4.22, 7.488], [8.326, 8.077, 2.072], [1.636, 2.942, 3.744], [7.323, 4.921, 6.221], [2.169, 4.271, 7.486]], "N": [[0.006, 5.748, 1.07], [5.504, 3.602, 5.395], [6.906, 1.408, 8.069], [8.05, 3.713, 8.319], [5.032, 4.655, 7.466], [7.133, 6.174, 3.019], [7.504, 2.204, 1.686], [6.256, 4.541, 1.266], [3.314, 0.928, 7.21], [5.304, 6.591, 0.244], [0.882, 3.697, 1.873], [5.752, 1.304, 5.836], [6.032, 6.732, 6.464], [8.036, 2.611, 6.035], [7.529, 7.563, 8.313], [7.758, 1.247, 4.007], [1.267, 3.796, 4.175], [7.657, 0.094, 6.151], [6.003, 7.944, 4.423], [5.09, 5.052, 3.464], [7.383, 3.82, 3.46], [0.538, 5.758, 7.321], [2.54, 5.456, 0.991], [5.642, 1.859, 3.505], [8.193, 6.646, 5.136], [3.434, 2.362, 5.077]]}}, "run_times": ["melt and quenches on learned NEPs in LAMMPS, and an anneal on PET-MAD-S 1.6, 6 runs (108 to 114 atoms): 5,564 to 6,328 s each on 4 vCPUs (AMD EPYC).", "r²SCAN+rVV10 relaxation in VASP, 6 runs (108 to 114 atoms): 324 to 921 s each on 16 vCPUs (AMD EPYC, Intel Xeon).", "r²SCAN response to a field in VASP, with no result: 1,345 s on 16 vCPUs (Intel Xeon).", "r²SCAN+rVV10 elastic constants in VASP, 6 runs (108 to 114 atoms): 587 to 1,777 s each on 16 vCPUs (AMD EPYC, Intel Xeon).", "HSE06 levels in VASP, 4 runs (108 to 114 atoms): 43 to 75 s each on 16 vCPUs (AMD EPYC, Intel Xeon).", "r²SCAN optical spectrum in VASP, 4 runs (108 to 114 atoms): 154 to 330 s each on 16 vCPUs (AMD EPYC, Intel Xeon).", "r²SCAN response to a field in VASP, 3 runs (108 to 114 atoms): 593 to 1,158 s each on 16 vCPUs (AMD EPYC, Intel Xeon).", "r²SCAN+rVV10 force constants in VASP, 3 runs (108 to 114 atoms): 539 to 1,166 s each on 16 vCPUs (AMD EPYC).", "a step, with no result: 2,542 s on 16 vCPUs (AMD EPYC)."]}